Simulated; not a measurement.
{"formula": "RbBiMo2O8", "space_group": "P2_1/c", "property": "Bader charges", "method": {"name": "r²SCAN, with Bader's analysis of the density", "program": "our DFT code", "known_error": "In our tests on over 100 crystals, our DFT code's and VASP's mean charges of an element differed by 0.01 e in the median, and by about 0.3 e at most, in perchlorates, where our DFT code's match a calculation with all the electrons."}, "notes": ["Sites are numbered by element in the order of the structure's list, and are given only where an element's atoms differ by 0.05 e or more.", "A Bader charge is not an oxidation state: in a salt it's usually smaller, and in an alloy it also counts how the atoms share the space.", "Our own script averages the atoms' charges, and gives any maximum of the density on a bond between two like atoms of a non-metal or metalloid to those atoms.", "The values leave out spin–orbit coupling.", "The remaining notes are on the crystal's structure and ground state.", "With spin–orbit coupling a gap in r²SCAN is usually too narrow, so it needn't be nearer the real one than the gap without."], "caution": "The crystal's structure or ground state is in some doubt; see the notes after the results.", "values": {"mean_charges_e": {"Rb": 0.9, "Bi": 2.12, "Mo": 2.73, "O": -1.06}, "charges_of_unlike_sites_e": {"O1": -1.02, "O2": -0.93, "O3": -1.1, "O4": -0.96, "O5": -1.19, "O6": -1.08, "O7": -1.13, "O8": -1.09}, "mean_basin_volumes_Å3": {"Rb": 25.5, "Bi": 16.8, "Mo": 10.1, "O": 15.4}}, "structure": {"cell": {"a": 11.7, "b": 12.078, "c": 5.275, "beta": 92.16}, "sites": [["Rb", "4e", 0.1194, 0.1256, 0.4837], ["Bi", "4e", 0.3796, 0.6225, 0.993], ["Mo", "4e", 0.1577, 0.6462, 0.499], ["Mo", "4e", 0.3852, 0.1135, 0.9784], ["O", "4e", 0.0626, 0.7256, 0.6716], ["O", "4e", 0.0806, 0.5526, 0.3182], ["O", "4e", 0.2323, 0.5631, 0.7392], ["O", "4e", 0.2767, 0.195, 0.0852], ["O", "4e", 0.2765, 0.7094, 0.317], ["O", "4e", 0.3223, 0.0261, 0.7386], ["O", "4e", 0.4497, 0.0387, 0.2453], ["O", "4e", 0.4944, 0.1974, 0.8474]], "relaxed_in": "r²SCAN", "starting_structure": "a calculated one from the Materials Project"}, "ground_state": {"method": "r²SCAN", "program": "our DFT code", "energy_above_hull_meV_per_atom": 0, "magnetic_order": "none"}, "notes_on_the_results": {"notes": ["The remaining notes are on the crystal's structure and ground state.", "The ground state's band edges weren't searched for again with spin–orbit coupling, so its gap with that may be too wide.", "Without spin–orbit coupling, a wide gap in r²SCAN of an oxide of Bi is typically within about 10% of the measured edge of absorption."]}, "run_times": {"this_property": ["Our DFT code, r²SCAN single point with Bader charges (48 atoms, 63 k-points): 37 s on 16 vCPUs (AMD EPYC)."]}}